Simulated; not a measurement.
{"formula": "AuV2Te6", "space_group": "C2/m", "property": "Bader charges", "method": {"name": "r²SCAN+rVV10, with Bader's analysis of the density", "program": "our DFT code", "known_error": "In our tests on over 100 crystals, our DFT code's and VASP's mean charges of an element differed by 0.01 e in the median, and by about 0.3 e at most, in perchlorates, where our DFT code's match a calculation with all the electrons."}, "notes": ["Sites are numbered by element in the order of the structure's list, and are given only where an element's atoms differ by 0.05 e or more.", "A Bader charge is not an oxidation state: in a salt it's usually smaller, and in an alloy it also counts how the atoms share the space.", "Our own script averages the atoms' charges, and gives any maximum of the density on a bond between two like atoms of a non-metal or metalloid to those atoms.", "Electrons between the atoms, as in an electride, count as an atom's unless the density has a maximum there.", "The values leave out spin–orbit coupling.", "The remaining notes are on the crystal's structure and ground state.", "r²SCAN+rVV10 can give a metal moments that are too large, or that the real one lacks, and can choose the wrong order."], "values": {"mean_charges_e": {"Au": -0.24, "V": 1.12, "Te": -0.33}, "charges_of_unlike_sites_e": {"Te1": -0.3, "Te2": -0.04, "Te3": -0.66}, "mean_basin_volumes_Å3": {"Au": 24.7, "V": 11.7, "Te": 31.7}}, "structure": {"cell": {"a": 13.408, "b": 3.95, "c": 9.075, "beta": 97.59}, "sites": [["Au", "2a", 0, 0, 0], ["V", "4i", 0.2991, 0, 0.642], ["Te", "4i", 0.0569, 0, 0.2906], ["Te", "4i", 0.322, 0, 0.9512], ["Te", "4i", 0.3412, 0, 0.3666]], "relaxed_in": "r²SCAN+rVV10", "starting_structure": "a calculated one from the Alexandria database"}, "ground_state": {"method": "r²SCAN+rVV10", "program": "our DFT code", "energy_above_hull_meV_per_atom": 62, "magnetic_order": "antiferromagnetic"}, "run_times": {"this_property": ["Our DFT code, r²SCAN+rVV10 single point with Bader charges (18 atoms, 216 k-points, spin-polarised): 1.7 min on 16 vCPUs (AMD EPYC)."]}}